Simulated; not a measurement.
{"material": "amorphous Si₃N₄", "defect": "interstitial Ca", "method": "These results are calculated by density functional theory, in the hybrid HSE06 unless a key names another functional. The film is modelled by 6 periodic cells, with no surface, which were chosen from 32 for a low energy, a wide gap and few dangling bonds. First learned NEP potentials quenched them from the melt at about 20 K/ps and a chosen density, with springs against gas molecules, and the learned PET-MAD-S 1.6 annealed those. r²SCAN then aged each by keeping whichever of over 100 local disturbances lowered it, and r²SCAN+rVV10 relaxed it to zero stress. Plain r²SCAN then relaxed its atoms once more. Each site is a random hollow of a cell. The film only relaxes about the defect, and isn't melted or annealed with it, so an impurity that was there during growth may be bonded otherwise. The search can move the defect by a bond or more, and to another place at each charge. Our plane-wave PAW DFT code relaxed each charge at fixed volume and spin, first in r²SCAN (500 eV) from distorted starts and from the neighbouring charges' structures, and then in HSE06 (450 eV) from the best of those, at Γ. Spin–orbit coupling and zero-point motion are left out. Charged cells have Kumagai and Oba's correction, and vertical levels that of Gake et al., both in our own code, with the film's dielectric constants from perturbation theory in r²SCAN, at Γ in one to three of its cells.", "known_error": "In our tests, mostly on vacancies, H and main-group guests in oxides and nitrides, a site's thermodynamic level in HSE06 moved by 0.05 eV in VASP at the same structures (root mean square), by 0.2 in a cell four times as large, and by 0.2 with 60% more starts, which moved a mean of six sites by 0.1. Most hardly moved, and a few by 1 eV or more. Those starts moved HSE06's vertical levels by 0.4 eV, and formation energies in both HSE06 and r²SCAN by 0.2, apart from two sites in Si₃N₄. Where we compared them, HSE06's gaps of such cells lay from about 1.5 eV under measured ones (SiO₂ and AlN) to about 1 over (Nb₂O₅), so whether a level near an edge is in a real film's gap isn't settled.", "check_against_measurements": "We found no measured level of an identified defect in an amorphous nitride. In HSE06, eleven vertical levels in amorphous oxides were 0.9 eV from measured absorption, photoemission and detrapping energies (root mean square), which misses our bar of 0.6, though an absorption also has the attraction that these leave out. The error in a change was 1.2 eV, against 2.1 for predicting none. HSE06's thermodynamic levels in two silicate glasses failed against redox potentials in melts: under 80% of pairs were in order, and changes were worse than predicting none. A melt compensates each charge and these cells don't, and the errors follow the defect's charge, by about 1 eV for each unit.", "definitions": "A level is the Fermi level at which two relaxed charges are equal in energy, whatever barrier lies between them. A vertical level keeps the atoms of its first charge, and has no attraction between electron and hole. Each method's edges are its own highest filled and lowest empty levels of the same cell with nothing added. They can be tail states, and they and the film's own traps can lie on the miscoordinated atoms that a fast quench leaves. U is the level at which a charge gains an electron less that at which it loses one. It is given only at sites where every carrier is on or beside the defect, and the spin on the Ca changes in both steps with no bond between anions made or broken, so its mean needn't be the difference of the mean levels. A carrier counts as spread if under about half of it lies in a sphere of 15 atoms' volume. So small a cell can't hold a shallow, hydrogen-like state. A state with no unpaired electron is spin-restricted. Each method has its own state of each charge, which is the lowest that it found, except that one with a spread carrier has to be 0.7 eV lower to count, and one with a carrier trapped elsewhere 0.5 eV. Charges that weren't tried can be lower, as the film itself can trap further carriers. A bond is any contact within 0.45 Å of the covalent radii's sum that no third atom bridges at over 80°. Formation energies have the Fermi level at the method's own valence edge, and exchange atoms with fcc Ca. They leave out what the glass itself gained, where undoing the defect shows a gain. If the Ca held all the change, its formal valence would be the charge. An atom's spin or share is that in its Voronoi cell.", "charges_tried": ["+2", "+1", "0"], "site": "6 of 6", "place_angstrom": [4.12, 6.95, 6.8], "the_host_cells_atoms_by_number_of_bonds_in_r2scan": {"N": {"2": 1, "3": 60, "4": 3}, "Si": {"4": 46, "5": 2}}, "structure_before_relaxing_made_from_the_r2scan_host": {"lattice_angstrom": [[10.866, -0.088, 0.295], [-0.088, 10.494, 0.04], [0.295, 0.04, 10.724]], "positions_angstrom": {"N1": [0.56, 8.47, 8.02], "N2": [6.77, 1.31, 4.65], "N3": [5.46, 4.02, 6.15], "N4": [11.08, 0.32, 6.67], "N5": [6.6, 5.44, 7.87], "N6": [0.58, 2.93, 6.94], "N7": [1.44, 10.17, 0.39], "N8": [7.88, 6.0, 10.3], "N9": [8.5, 2.17, 2.71], "N10": [9.16, 0.1, 4.57], "N11": [7.4, 5.54, 5.11], "N12": [8.8, 4.0, 6.97], "N13": [10.14, 1.67, 0.5], "N14": [2.56, 9.46, 6.2], "N15": [0.53, 8.18, 5.36], "N16": [10.78, 8.97, 2.85], "N17": [2.85, 3.93, 5.92], "N18": [7.27, 5.29, 2.46], "N19": [3.77, 9.6, 8.88], "N20": [6.74, 8.08, 8.52], "N21": [9.9, 2.83, 4.82], "N22": [2.49, 5.02, 10.79], "N23": [3.82, 8.86, 0.98], "N24": [2.73, 0.16, 2.77], "N25": [8.17, 10.1, 2.03], "N26": [4.64, 6.51, 2.17], "N27": [5.17, 9.72, 3.69], "N28": [9.37, 2.07, 8.68], "N29": [5.74, 4.02, 1.01], "N30": [5.74, 1.39, 2.04], "N31": [5.2, 10.49, 7.02], "N32": [3.22, 2.82, 1.86], "N33": [2.08, 2.42, 10.16], "N34": [2.97, 1.57, 7.5], "N35": [4.16, 4.04, 8.75], "N36": [0.48, 3.46, 2.01], "N37": [10.99, 0.88, 2.86], "N38": [0.36, 0.39, 8.91], "N39": [8.87, 3.8, 0.54], "N40": [10.94, 6.4, 10.22], "N41": [3.0, 8.14, 3.52], "N42": [2.31, 6.0, 8.01], "N43": [2.71, 6.46, 5.18], "N44": [4.73, 4.79, 3.91], "N45": [5.19, 7.09, 4.96], "N46": [8.89, 6.88, 6.83], "N47": [2.33, 7.55, 10.11], "N48": [9.02, 7.32, 1.6], "N49": [9.65, 6.61, 4.09], "N50": [7.03, 9.1, 5.88], "N51": [7.68, 1.71, 10.8], "N52": [6.64, 2.66, 8.36], "N53": [9.05, 9.47, 7.54], "N54": [0.88, 6.53, 1.98], "N55": [0.31, 5.39, 5.89], "N56": [9.08, 8.6, 9.98], "N57": [6.46, 8.27, 0.68], "N58": [6.57, 10.36, 9.38], "N59": [4.82, 1.87, 10.21], "N60": [4.96, 6.52, 9.99], "N61": [7.26, 7.85, 3.43], "N62": [4.25, 1.96, 4.33], "N63": [1.7, 2.18, 4.42], "N64": [8.2, 1.24, 6.52], "Si65": [0.89, 9.34, 6.56], "Si66": [2.95, 9.13, 10.43], "Si67": [10.32, 6.74, 5.67], "Si68": [1.88, 3.47, 0.88], "Si69": [6.73, 0.32, 6.06], "Si70": [2.07, 5.41, 6.33], "Si71": [3.76, 9.37, 2.68], "Si72": [5.75, 5.49, 5.22], "Si73": [10.85, 1.45, 8.01], "Si74": [4.27, 3.53, 5.05], "Si75": [6.41, 1.53, 9.67], "Si76": [9.79, 2.87, 1.7], "Si77": [5.62, 3.99, 7.84], "Si78": [1.17, 6.35, 0.41], "Si79": [3.48, 2.45, 9.13], "Si80": [1.11, 10.22, 2.11], "Si81": [9.62, 10.22, 3.07], "Si82": [3.46, 5.54, 9.41], "Si83": [9.39, 6.96, 10.65], "Si84": [1.24, 7.14, 8.8], "Si85": [5.44, 9.52, 8.44], "Si86": [6.53, 6.42, 9.26], "Si87": [8.01, 6.3, 3.68], "Si88": [8.48, 1.75, 4.43], "Si89": [5.54, 5.07, 2.37], "Si90": [2.92, 1.78, 3.28], "Si91": [7.44, 4.7, 0.83], "Si92": [7.69, 8.43, 1.91], "Si93": [6.12, 8.46, 4.52], "Si94": [4.84, 7.47, 0.77], "Si95": [11.19, 2.34, 3.77], "Si96": [7.95, 5.44, 6.74], "Si97": [9.18, 2.37, 10.31], "Si98": [10.43, 7.3, 2.68], "Si99": [4.79, 2.54, 1.08], "Si100": [10.35, 3.78, 6.24], "Si101": [3.87, 6.66, 3.83], "Si102": [8.17, 2.56, 7.61], "Si103": [7.41, 8.99, 9.97], "Si104": [7.93, 8.29, 7.11], "Si105": [7.45, 1.14, 1.7], "Si106": [10.16, 9.35, 8.9], "Si107": [2.25, 8.09, 5.03], "Si108": [3.48, 10.44, 7.3], "Si109": [5.49, 0.96, 3.66], "Si110": [2.04, 2.47, 6.17], "Si111": [0.99, 1.05, 10.33], "Si112": [9.46, 0.06, 6.2], "Ca113": [4.12, 6.95, 6.8]}}, "gap_in_hse06_ev": 3.91, "gap_in_r2scan_ev": 3.02, "levels": [{"charges": "+2/+1", "above_valence_edge_in_hse06_ev": 1.71, "below_conduction_edge_in_hse06_ev": 2.2, "above_valence_edge_in_r2scan_ev": 1.0, "notes_on_hse06": ["Here the spin changes on the atoms beside the Ca, and hardly on the Ca itself."]}, {"charges": "+1/0", "above_valence_edge_in_hse06_ev": 1.87, "below_conduction_edge_in_hse06_ev": 2.04, "above_valence_edge_in_r2scan_ev": 1.33, "notes_on_hse06": ["Here the spin changes on the atoms beside the Ca, and hardly on the Ca itself."]}], "vertical_levels": [{"from_charge": "+1", "to_charge": "+2", "above_valence_edge_in_hse06_ev": -0.03, "below_conduction_edge_in_hse06_ev": 3.95, "notes_on_hse06": ["Here it lies within the valence band."]}, {"from_charge": "+1", "to_charge": "0", "above_valence_edge_in_hse06_ev": 3.0, "below_conduction_edge_in_hse06_ev": 0.91}, {"from_charge": "0", "to_charge": "+1", "above_valence_edge_in_hse06_ev": 0.69, "below_conduction_edge_in_hse06_ev": 3.23}], "states_in_hse06": [{"charge": "+2", "unpaired_electrons": 0, "lowest_of_the_charges_tried_at_fermi_levels": "below 1.71 eV", "formation_energy_in_r2scan_ev": -3.2, "correction_included_in_hse06_ev": 1.37, "bonds_of_the_added_Ca": "N at 2.40, N at 2.42, N at 2.46, N at 2.63, N at 2.76, Si at 2.94 Å", "unpaired_electrons_tried_in_either_method": [0], "starts": {"HSE06": 1, "r²SCAN": 12}, "largest_force_ev_per_angstrom": 0.042, "relaxed_positions_of_atoms_that_moved_over_0.15_angstrom": {"Ca113": [4.13, 7.42, 7.14]}}, {"charge": "+1", "unpaired_electrons": 1, "carriers": "on or beside the defect", "lowest_of_the_charges_tried_at_fermi_levels": "above 1.71 eV and below 1.87 eV", "formation_energy_in_r2scan_ev": -2.2, "correction_included_in_hse06_ev": 0.49, "bonds_of_the_added_Ca": "N at 2.40, N at 2.47, N at 2.52, Si at 2.80, N at 2.81 Å", "atoms_with_most_spin": [{"atom": "Si85", "spin": 0.45, "from_the_added_atom_angstrom": 2.8, "bonds": "N at 1.70, N at 1.76, N at 1.76, Ca at 2.80 Å"}, {"atom": "N19", "spin": 0.13, "from_the_added_atom_angstrom": 3.1, "bonds": "Si at 1.76, Si at 1.80, Si at 1.80 Å"}, {"atom": "Ca113", "spin": 0.13}, {"atom": "N20", "spin": 0.12, "from_the_added_atom_angstrom": 3.1, "bonds": "Si at 1.73, Si at 1.75, Si at 1.75 Å"}], "unpaired_electrons_tried_in_either_method": [1], "starts": {"HSE06": 1, "r²SCAN": 12}, "largest_force_ev_per_angstrom": 0.041, "relaxed_positions_of_atoms_that_moved_over_0.15_angstrom": {"N19": [3.6, 9.84, 8.92], "N20": [7.02, 7.9, 8.57], "N31": [5.12, 10.7, 7.04], "N43": [2.79, 6.54, 5.3], "Si85": [5.28, 9.66, 8.45], "Si108": [3.4, 10.57, 7.29], "Ca113": [4.27, 7.38, 7.17]}}, {"charge": "0", "unpaired_electrons": 0, "carriers": "on or beside the defect", "lowest_of_the_charges_tried_at_fermi_levels": "above 1.87 eV", "formation_energy_in_r2scan_ev": -0.87, "bonds_of_the_added_Ca": "N at 2.41, N at 2.52, N at 2.60, Si at 2.72, N at 2.86, N at 2.88 Å", "other_minima": [{"uncorrected_energy_over_this_in_hse06_ev": 0.83, "unpaired_electrons": 2, "carriers": "some trapped elsewhere in the film"}], "unpaired_electrons_tried_in_either_method": [0, 2], "starts": {"HSE06": 2, "r²SCAN": 20}, "largest_force_ev_per_angstrom": 0.009, "relaxed_positions_of_atoms_that_moved_over_0.15_angstrom": {"N19": [3.5, 10.13, 9.0], "N20": [7.12, 7.82, 8.58], "N31": [5.09, 10.78, 7.06], "N34": [2.82, 1.69, 7.43], "N43": [2.81, 6.55, 5.31], "N50": [6.92, 9.11, 5.99], "Si85": [5.15, 9.55, 8.45], "Si86": [6.68, 6.33, 9.28], "Si108": [3.38, 10.62, 7.29], "Ca113": [4.44, 7.24, 7.22]}}]}